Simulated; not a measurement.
{"formula": "CuMn2Te4", "space_group": "Fd-3m", "property": "magnetic moments under pressure", "method": {"name": "r²SCAN+rVV10, from cells of slightly less and more volume with the shape and atoms relaxed, at 0 K", "program": "dft", "known_error": "In our tests of r²SCAN on three strongly magnetic metals, the net moment's fall with pressure was within 12% of the measured one in two of them, but three times too small in YFe₂, and in 29 crystals whose d ln m/d ln V was 1 or more, another meta-GGA found no magnetic order in half, and typically differed by a factor of two in the rest."}, "notes": ["The values leave out spin–orbit coupling.", "The remaining notes are on the crystal's structure and ground state.", "r²SCAN+rVV10 can give a metal moments that are too large, or that the real one lacks, and can choose the wrong order."], "values": {"log_moment_slope_with_log_volume": 0.73, "hydrostatic_bulk_modulus_GPa": 58.0}, "structure": {"origin_choice": 2, "cell": {"a": 11.236}, "sites": [["Cu", "8a", 0.125, 0.125, 0.125], ["Mn", "16d", 0.5, 0.5, 0.5], ["Te", "32e", 0.2552, 0.2552, 0.2552]], "relaxed_in": "r²SCAN+rVV10", "starting_structure": "a calculated one, made by putting other elements into a structure from the Materials Project or the Crystallography Open Database and relaxing it with the learned potential PET-OMat"}, "ground_state": {"method": "r²SCAN+rVV10", "program": "dft", "energy_above_hull_meV_per_atom": 0, "magnetic_order": "ferromagnetic"}, "notes_on_the_results": {"notes": ["With 2% less and more volume (steps of 0.02 in ln V), and the shape and atoms relaxed, in the same magnetic order, the pressure changes by +1.21 and −1.11 GPa, which is a bulk modulus of 58.0 GPa.", "The integral of the spin density's size, which is 1.34 μB per atom, changes by −1.47% when squeezed and by +1.45% when stretched, so d ln m/d ln V is 0.73. The net moment doesn't change."]}, "run_times": {"this_property": ["r²SCAN+rVV10 relaxation in a fixed cell, 3 runs (14 atoms, 7×7×7 k-mesh, spin-polarised, 2 steps): 12 to 24 s each on 16 vCPUs (AMD EPYC), summing to 58 s."]}}